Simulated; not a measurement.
{"material": "Mo₀.₅W₀.₅Se₂ on WSSe", "family": "stacked monolayers of transition-metal dichalcogenides", "design": {"first": "WSSe", "second": "Mo0.5W0.5Se2"}, "what": "The band offsets of one monolayer on another. The barrier for an electron is the second sheet's conduction edge less the first's, and for a hole the first's valence edge less the second's. Where a sheet's two faces are of different elements, the one named last faces the other sheet. A polar sheet's free structure may be given either way up. No sheet's stability was tested. Structures are Cartesian, in Å.", "method": "Each free sheet is relaxed in r²SCAN+rVV10 within its structure type, after a rough relaxation in PBEsol. Its band edges against the vacuum are HSE06's, with r²SCAN's shift by spin–orbit coupling. A slightly strained common cell, relaxed in r²SCAN+rVV10, adds the dipole that joining makes. It stands for a twisted or incommensurate stack, on which the spacing and binding depend. The sheets' mixing of states and screening of each other are left out, as are excitons, and an alloy is one ordered cell. All is in VASP, without spin polarisation.", "check_against_measurements": {"summary": "Five measured barriers for electrons, all between dichalcogenides of Mo, W or Pt, were missed by 0.07 eV on average, and the difference between two that share a sheet by 0.13 eV, against 0.29 for predicting no change. Three are differences of excitons' energies that neglect their binding, so are probably too small (Baranowski 2017, Catanzaro 2023, Zhao 2024), one is converted from a valence offset (Li 2021, with Goryca 2019's gaps), and the only one from tunnelling spectra was missed by 0.26 eV (Zhang 2025). No polar sheet, no sheet of Zr, Hf or Pd, and no gap or binding energy was checked.", "properties": {"barrier for electrons": {"bar": "missed, with only five measured junctions and four independent changes, where it asks for six of each (their error in a change was 0.13 eV, against 0.29 for predicting none)", "least_change_taken_as_resolved": "0.3 eV"}}, "failed": {"barrier for holes": "an error in a change of 1.12 eV, against a bar of 0.35 and 1.07 for predicting no change, mostly through three doubtful measurements among nine"}}, "caution": "Some of these results are doubtful; see the notes after them.", "first": {"name": "WSSe", "formula": "WSeS", "structure_type": "trigonal prisms, like MoS₂", "edges_against_the_facing_vacuum_eV": {"r2SCAN": {"valence": -5.272, "conduction": -3.432}, "HSE06": {"valence": -5.459, "conduction": -3.272}, "HSE06_with_spin_orbit_shift": {"valence": -5.229, "conduction": -3.325}}, "edges_in_this_cell's_zone": ["K", "K"], "gap_eV": 1.904, "least_direct_gap_eV": 1.904, "vacuum_rise_from_far_to_facing_side_eV": -0.709, "before_relaxing": {"symbols": ["S", "W", "Se"], "cell": [[3.1702, 0.0, 0.0], [-1.5851, 2.745474, 0.0], [0.0, 0.0, 17.387262]], "positions": [[0.0, 1.830316, 7.0], [0.0, 0.0, 8.583144], [0.0, 1.830316, 10.387262]]}, "relaxed": {"symbols": ["S", "W", "Se"], "cell": [[3.237731, 0.0, 0.0], [-1.618866, 2.803957, 0.0], [0.0, 0.0, 17.230382]], "positions": [[-0.0, 1.869305, 7.0], [-0.0, 0.0, 8.529773], [-0.0, 1.869305, 10.230382]]}}, "second": {"name": "Mo0.5W0.5Se2", "formula": "MoWSe4", "structure_type": "trigonal prisms, with the metals ordered in a 2×2 cell", "edges_against_the_facing_vacuum_eV": {"r2SCAN": {"valence": -5.431, "conduction": -3.841}, "HSE06": {"valence": -5.625, "conduction": -3.689}, "HSE06_with_spin_orbit_shift": {"valence": -5.459, "conduction": -3.7}}, "edges_in_this_cell's_zone": ["K", "K"], "gap_eV": 1.759, "least_direct_gap_eV": 1.759, "vacuum_rise_from_far_to_facing_side_eV": -0.0, "before_relaxing": {"symbols": ["Se", "Mo", "Se", "Se", "Mo", "Se", "Se", "W", "Se", "Se", "W", "Se"], "cell": [[6.7072, 0.0, 0.0], [-3.3536, 5.808606, 0.0], [0.0, 0.0, 17.349461]], "positions": [[-0.0, 1.936202, 7.0], [0.0, 0.0, 8.674731], [-0.0, 1.936202, 10.349461], [-1.6768, 4.840505, 7.0], [-1.6768, 2.904303, 8.674731], [-1.6768, 4.840505, 10.349461], [3.3536, 1.936202, 7.0], [3.3536, 0.0, 8.674731], [3.3536, 1.936202, 10.349461], [1.6768, 4.840505, 7.0], [1.6768, 2.904303, 8.674731], [1.6768, 4.840505, 10.349461]]}, "relaxed": {"symbols": ["Se", "Mo", "Se", "Se", "Mo", "Se", "Se", "W", "Se", "Se", "W", "Se"], "cell": [[6.614551, 0.000337, 0.0], [-3.306984, 5.727864, 0.0], [0.0, 0.0, 17.327171]], "positions": [[0.001063, 1.909902, 7.0], [0.004813, 0.002779, 8.663585], [0.001063, 1.909902, 10.327171], [-1.652429, 4.773834, 7.0], [-1.648679, 2.866711, 8.663585], [-1.652429, 4.773834, 10.327171], [3.306635, 1.909087, 7.002465], [-0.004978, 5.72499, 8.663585], [3.306635, 1.909087, 10.324706], [1.653143, 4.773019, 7.002465], [1.648514, 2.861058, 8.663585], [1.653143, 4.773019, 10.324706]]}}, "alignment": "type II, with electrons in Mo₀.₅W₀.₅Se₂ and holes in WSSe, 1.56 eV apart", "barriers_from_first_into_second_eV": {"electron": -0.339, "hole": 0.194}, "stack": {"principal_strains": [[-0.0092, -0.0093], [0.0096, 0.0095]], "spacing_A": 3.538, "rigid_binding_meV_per_A2": 17.67, "rise_of_second_sheet_by_the_dipole_eV": 0.036, "before_relaxing": {"symbols": ["S", "W", "Se", "S", "W", "Se", "S", "W", "Se", "S", "W", "Se", "S", "W", "Se", "S", "W", "Se", "S", "W", "Se", "S", "W", "Se", "S", "W", "Se", "S", "W", "Se", "S", "W", "Se", "S", "W", "Se", "S", "W", "Se", "Se", "Mo", "Se", "Se", "Mo", "Se", "Se", "W", "Se", "Se", "W", "Se", "Se", "Mo", "Se", "Se", "Mo", "Se", "Se", "W", "Se", "Se", "W", "Se", "Se", "Mo", "Se", "Se", "Mo", "Se", "Se", "W", "Se", "Se", "W", "Se"], "cell": [[11.565448, 0.0, 0.0], [-5.782223, 10.01626, 0.0], [0.0, 0.0, 23.833553]], "positions": [[-1.334077, 7.961642, 7.0], [-2.668487, 9.245778, 8.529773], [-1.334077, 7.961642, 10.230382], [1.779659, 7.19116, 7.0], [0.445249, 8.475297, 8.529773], [1.779659, 7.19116, 10.230382], [4.893395, 6.420679, 7.0], [3.558985, 7.704815, 8.529773], [4.893395, 6.420679, 10.230382], [8.007131, 5.650197, 7.0], [6.67272, 6.934334, 8.529773], [8.007131, 5.650197, 10.230382], [-0.444581, 4.879716, 7.0], [-1.778991, 6.163852, 8.529773], [-0.444581, 4.879716, 10.230382], [2.669155, 4.109234, 7.0], [1.334744, 5.393371, 8.529773], [2.669155, 4.109234, 10.230382], [5.782891, 3.338753, 7.0], [4.44848, 4.622889, 8.529773], [5.782891, 3.338753, 10.230382], [8.896627, 2.568271, 7.0], [7.562216, 3.852408, 8.529773], [8.896627, 2.568271, 10.230382], [0.444915, 1.79779, 7.0], [-0.889496, 3.081926, 8.529773], [0.444915, 1.79779, 10.230382], [3.558651, 1.027308, 7.0], [2.22424, 2.311445, 8.529773], [3.558651, 1.027308, 10.230382], [6.672386, 0.256827, 7.0], [5.337976, 1.540963, 8.529773], [6.672386, 0.256827, 10.230382], [4.003899, 9.502605, 7.0], [8.451712, 0.770482, 8.529773], [4.003899, 9.502605, 10.230382], [-4.447812, 8.732123, 7.0], [0.0, 0.0, 8.529773], [-4.447812, 8.732123, 10.230382], [1.273475, 5.177155, 16.833553], [0.307529, 6.842647, 15.169968], [1.273475, 5.177155, 13.506382], [4.164753, 3.507778, 16.833553], [3.198807, 5.173271, 15.169968], [4.164753, 3.507778, 13.506382], [-1.616978, 3.509498, 16.831088], [3.204517, 1.844696, 15.169968], [-1.616978, 3.509498, 13.508847], [1.274301, 1.840121, 16.831088], [0.313238, 3.514073, 15.169968], [1.274301, 1.840121, 13.508847], [7.056032, 1.838401, 16.833553], [6.090086, 3.503894, 15.169968], [7.056032, 1.838401, 13.506382], [4.165087, 10.185284, 16.833553], [8.981364, 1.834518, 15.169968], [4.165087, 10.185284, 13.506382], [4.165579, 0.170744, 16.831088], [3.204851, 8.522203, 15.169968], [4.165579, 0.170744, 13.508847], [1.274635, 8.517627, 16.831088], [6.095795, 0.17532, 15.169968], [1.274635, 8.517627, 13.508847], [7.056366, 8.515908, 16.833553], [6.09042, 10.181401, 15.169968], [7.056366, 8.515908, 13.506382], [-1.617803, 6.846531, 16.833553], [-2.58375, 8.512024, 15.169968], [-1.617803, 6.846531, 13.506382], [4.165913, 6.848251, 16.831088], [-2.57804, 5.183449, 15.169968], [4.165913, 6.848251, 13.508847], [7.057192, 5.178874, 16.831088], [6.096129, 6.852826, 15.169968], [7.057192, 5.178874, 13.508847]]}, "relaxed": {"symbols": ["S", "W", "Se", "S", "W", "Se", "S", "W", "Se", "S", "W", "Se", "S", "W", "Se", "S", "W", "Se", "S", "W", "Se", "S", "W", "Se", "S", "W", "Se", "S", "W", "Se", "S", "W", "Se", "S", "W", "Se", "S", "W", "Se", "Se", "Mo", "Se", "Se", "Mo", "Se", "Se", "W", "Se", "Se", "W", "Se", "Se", "Mo", "Se", "Se", "Mo", "Se", "Se", "W", "Se", "Se", "W", "Se", "Se", "Mo", "Se", "Se", "Mo", "Se", "Se", "W", "Se", "Se", "W", "Se"], "cell": [[11.565448, 0.0, 0.0], [-5.782223, 10.01626, 0.0], [0.0, 0.0, 24.098537]], "positions": [[-1.333571, 7.962148, 7.001872], [-2.667986, 9.247393, 8.540058], [-1.333003, 7.965951, 10.254779], [1.779632, 7.190726, 7.002249], [0.44642, 8.47573, 8.542846], [1.781492, 7.188022, 10.256803], [4.892453, 6.420708, 7.000615], [3.55923, 7.703129, 8.54059], [4.897742, 6.418741, 10.251523], [8.0077, 5.651319, 7.001112], [6.673912, 6.933988, 8.539346], [8.011569, 5.652585, 10.254157], [-0.444774, 4.879719, 7.002487], [-1.778058, 6.165101, 8.54209], [-0.445648, 4.88011, 10.258087], [2.667994, 4.108456, 7.00175], [1.334797, 5.39217, 8.543045], [2.667849, 4.109325, 10.257486], [5.783424, 3.338417, 7.002646], [4.44821, 4.622226, 8.54238], [5.784196, 3.339245, 10.257802], [8.897409, 2.568765, 7.00165], [7.563773, 3.852743, 8.543156], [8.895549, 2.566134, 10.256716], [0.444738, 1.798113, 7.000934], [-0.890865, 3.082146, 8.541964], [0.440534, 1.798207, 10.251518], [3.558839, 1.026638, 7.001174], [2.222921, 2.31227, 8.541298], [3.555259, 1.031168, 10.253954], [6.673484, 0.25632, 7.00192], [5.338016, 1.540773, 8.543331], [6.671422, 0.255659, 10.257816], [4.003191, 9.502603, 7.00074], [8.450955, 0.769933, 8.54205], [4.002279, 9.497724, 10.250316], [-4.447798, 8.732057, 7.0], [-0.001165, 0.000112, 8.538071], [-4.447105, 8.733471, 10.246225], [1.273055, 5.176444, 17.096957], [0.307174, 6.841641, 15.442726], [1.273235, 5.177305, 13.786567], [4.164202, 3.507132, 17.097408], [3.197523, 5.172301, 15.443463], [4.164918, 3.506551, 13.788031], [-1.616197, 3.510394, 17.094076], [3.20672, 1.845195, 15.444242], [-1.615795, 3.51053, 13.791429], [1.274986, 1.840975, 17.094579], [0.314339, 3.515673, 15.442713], [1.279905, 1.84121, 13.796085], [7.055834, 1.837713, 17.097427], [6.088985, 3.50255, 15.444512], [7.055248, 1.83909, 13.787514], [9.947056, 0.168546, 17.098092], [8.980699, 1.835491, 15.444617], [9.947264, 0.173479, 13.794533], [4.166262, 0.171049, 17.094516], [3.204282, 8.524348, 15.444186], [4.168504, 0.168413, 13.794203], [1.275096, 8.518066, 17.094093], [6.097066, 0.176374, 15.443847], [1.273451, 8.520477, 13.791439], [-4.50938, 8.515028, 17.098537], [0.307399, 0.165324, 15.446014], [-4.510009, 8.513183, 13.798313], [-1.617923, 6.845437, 17.097363], [-2.583017, 8.509877, 15.445235], [-1.619644, 6.841769, 13.789488], [4.16598, 6.848951, 17.094615], [-2.578215, 5.18328, 15.44321], [4.161957, 6.851514, 13.795978], [7.05758, 5.179456, 17.094536], [6.095195, 6.852458, 15.44521], [7.053452, 5.176786, 13.794089]]}}, "notes_on_the_results": {"warnings": ["One barrier is too near zero for this method to settle the type of alignment."]}, "run_times": ["r²SCAN+rVV10 relaxation of a free sheet in VASP, on 10×10 k-points (3 atoms): 328 s on 16 vCPUs (Intel Xeon).", "r²SCAN and HSE06 bands of a free sheet in VASP, on 18×18 k-points (3 atoms): 591 s on 16 vCPUs (AMD EPYC).", "r²SCAN bands of a free sheet with spin–orbit coupling in VASP, on 36×36 k-points (3 atoms): 524 s on 16 vCPUs (AMD EPYC).", "r²SCAN+rVV10 relaxation of a free sheet in VASP, on 5×5 k-points (12 atoms): 2,702 s on 16 vCPUs (Intel Xeon).", "r²SCAN and HSE06 bands of a free sheet in VASP, on 6×6 k-points (12 atoms): 463 s on 60 vCPUs (Intel Xeon).", "r²SCAN bands of a free sheet with spin–orbit coupling in VASP, on 6×6 k-points (12 atoms): 241 s on 60 vCPUs (Intel Xeon).", "r²SCAN+rVV10 search for the stack's spacing in VASP, on 2×2 k-points (75 atoms): 854 s on 60 vCPUs (Intel Xeon).", "r²SCAN+rVV10 relaxation of the stack in VASP, on 2×2 k-points (75 atoms): 934 s on 60 vCPUs (Intel Xeon).", "r²SCAN+rVV10 energy and dipole of the stack in VASP, on 2×2 k-points (75 atoms): 644 s on 60 vCPUs (AMD EPYC).", "r²SCAN+rVV10 energy and dipole of the stack's lower sheet in VASP, on 2×2 k-points (39 atoms): 927 s on 60 vCPUs (AMD EPYC).", "r²SCAN+rVV10 energy and dipole of the stack's upper sheet in VASP, on 2×2 k-points (36 atoms): 215 s on 60 vCPUs (Intel Xeon)."]}